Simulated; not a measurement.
{"material": "amorphous SiO₂/largely crystalline HfO₂ with an oxide layer of 75% Ce and 25% Sc", "family": "dipole layers between amorphous silica and largely crystalline hafnia", "design": {"dopant": "Ce", "codopant": "Sc", "share": 25}, "added_cations_1e14_per_cm2": {"Ce": 5.44, "Sc": 1.81}, "method": "Learned potentials made this structure. NEP89 quenched the two films, and PET-MAD relaxed them, and then, with every mass set to 25 u, melted the middle of the stack at 5000 K, held it at 3200 K for 4.5 ps, cooled it to 1400 K in 9 ps and then to 100 K, and relaxed it. r²SCAN at 500 eV (PAW, Γ point, dipole correction) then relaxed it for up to 12 steps, towards 0.12 eV/Å. Atoms tagged 0 stayed where the potentials put them, and those tagged 2 moved as one body. The undoped stacks' and crystalline oxides' values were calculated beforehand in the DFT code, with the same PAW files. A threshold shift is the vacuum step of a blank, which is the same stack with a layer of HfO₂, less this stack's.", "check_against_measurements": "This method missed its check: for six elements, differences between mean shifts were 0.32 V off, where 0.25 was allowed and predicting no change gives 0.44. That supports a large change's direction, and not its size. The other quantities are unchecked. No measured shift was compared for Ce. Measured with Sc alone, in other stacks: −0.05 V for a whole film of its oxide, with fixed charge taken out (Adachi et al., ECS Transactions 11(4), 157, 2007).", "limits": "There is no silicon channel, gate metal or fixed charge, and the layer was put at the interface by hand. The potentials have no explicit long-range electrostatics. PET-MAD's energies favour large dipoles more than r²SCAN's do, so it probably exaggerates differences between layers. The slab's free faces can set its gap. The melt's height is fixed by an assumed volume for each oxide, which the added thickness mostly repeats.", "note": "This is one small glass. Its step scatters from glass to glass by 0.6 to 1.2 V, depending on the layer, so only the mean of many is a prediction. A state's shares are as the DFT code divides it among the atoms, and another division would give other shares.", "zero_of_the_shifts": "The blank only adds HfO₂ to HfO₂, which should shift nothing, yet its vacuum step lies 0.26 ± 0.05 V from that of the stack with no layer, for an unknown cause. So the zero of these shifts is unsure by about that much, and those from the blank were mostly more negative than the measured ones.", "threshold_shift_of_all_cells_V": {"mean": -0.376, "standard_error": 0.057, "cells": 125, "mean_from_the_stack_with_no_layer": -0.111}, "r2SCAN": {"vacuum_step_hafnia_less_silica_eV": -0.951, "slab_gap_eV": 1.472, "highest_filled_state_shares": {"O": 0.95, "Si": 0.0, "Hf": 0.05, "Sc": 0.0, "Ce": 0.0}, "lowest_empty_state_shares": {"O": 0.04, "Si": 0.0, "Hf": 0.0, "Sc": 0.0, "Ce": 0.96}, "threshold_shift_V": -0.574, "largest_force_left_eV_per_angstrom": 0.559, "dopants": {"Ce": {"effective_coordination_number": 5.29, "oxygen_bond_angstrom": 2.249, "share_of_its_oxygens_on_Si": 0.28, "share_of_its_oxygens_on_Hf": 0.64}, "Sc": {"effective_coordination_number": 5.43, "oxygen_bond_angstrom": 2.114, "share_of_its_oxygens_on_Si": 0.0, "share_of_its_oxygens_on_Hf": 0.82}}, "Si_O_Si_bridges": 44, "oxygens_on_one_Si": 8, "O_O_bonds": 0}, "structure_from_the_learned_potentials": {"cell_angstrom": [10.5, 10.5, 29.0], "elements": "O Si Si O O O Si O O O O Si O Si Si O Si Si O O O Si Si O O O O O O O O O Si O O O Si Si O O O Si O O O O Si O Si O Si O O O O Si O O Si Si O O Si Si O O Si O Si O O O Hf O O Hf O O Hf O O O Hf Hf Hf O O Hf O O Hf O O Hf O O O Hf O O O O O O Hf Hf O O O O O O O O O O O Hf Hf O O O O O O Hf Hf O O Hf O O Hf Hf Hf O O O O Hf O Hf Hf Hf O O Sc Ce O O Ce O O Ce Ce O Ce O O O Ce Sc O O O O O", "tags": "11011110011110101111101110110111100101000000001100000110011111001001000012212211222112212211122211111112211121121222122111212212221122222111122111111111111111111111111", "positions_angstrom": [[1.279, 2.446, 9.555], [1.715, 8.008, 9.247], [0.545, 3.571, 8.695], [0.707, 3.34, 11.999], [7.436, 3.123, 12.25], [4.315, 3.194, 16.967], [4.308, 1.201, 11.63], [4.433, 6.752, 5.108], [5.133, 9.379, 5.604], [7.163, 9.628, 9.441], [4.841, 5.51, 9.319], [10.103, 6.146, 10.287], [0.07, 4.723, 9.714], [8.955, 9.348, 6.744], [0.361, 4.663, 12.857], [5.259, 4.156, 5.164], [0.902, 0.152, 13.061], [8.774, 10.138, 12.053], [2.559, 8.925, 10.281], [5.121, 0.916, 10.258], [7.448, 5.771, 12.432], [8.358, 6.497, 7.998], [2.84, 8.964, 11.888], [3.199, 2.346, 11.34], [3.712, 10.291, 12.151], [4.256, 7.725, 7.545], [8.701, 6.485, 9.574], [7.434, 1.134, 20.279], [6.817, 6.023, 7.922], [5.259, 1.762, 12.795], [9.775, 0.202, 13.246], [8.632, 8.565, 12.241], [6.19, 0.448, 9.172], [9.848, 2.943, 7.72], [9.446, 10.3, 7.958], [9.704, 4.549, 13.975], [4.066, 5.213, 5.542], [1.598, 2.304, 11.148], [5.896, 3.523, 7.574], [5.955, 1.586, 5.648], [10.474, 4.151, 5.431], [6.244, 3.152, 6.028], [1.408, 8.662, 7.781], [2.59, 8.597, 5.541], [10.284, 9.016, 5.819], [8.441, 7.936, 7.318], [6.722, 4.49, 11.668], [9.401, 0.01, 10.591], [6.064, 0.06, 6.262], [7.864, 3.404, 5.842], [1.165, 8.214, 6.248], [2.559, 4.74, 5.094], [1.379, 4.453, 7.597], [7.539, 1.419, 9.052], [1.739, 5.289, 13.341], [1.242, 4.994, 6.046], [0.971, 6.608, 6.077], [2.501, 6.605, 9.093], [6.869, 1.778, 12.934], [8.517, 0.096, 9.255], [3.438, 7.664, 12.632], [6.87, 4.297, 10.036], [9.262, 3.897, 6.506], [3.867, 6.323, 8.335], [1.18, 0.84, 11.633], [5.434, 0.229, 7.762], [4.122, 8.143, 5.947], [0.392, 7.527, 10.016], [6.134, 4.733, 8.635], [9.126, 5.378, 7.148], [7.634, 10.082, 6.105], [3.843, 5.244, 7.141], [4.399, 2.52, 18.88], [5.65, 7.674, 22.089], [5.648, 10.397, 21.896], [2.249, 7.023, 14.166], [9.149, 7.673, 22.088], [7.401, 5.188, 23.85], [0.117, 8.28, 16.415], [6.202, 7.795, 14.778], [9.152, 10.397, 21.896], [0.398, 2.747, 23.9], [9.149, 3.895, 23.477], [9.135, 7.451, 19.552], [5.542, 5.424, 19.73], [3.898, 5.188, 23.851], [9.147, 2.423, 22.088], [5.816, 2.15, 16.038], [3.898, 7.996, 23.903], [7.399, 2.746, 23.906], [0.692, 2.479, 18.07], [3.818, 1.245, 20.312], [1.61, 0.786, 14.328], [9.15, 9.144, 23.479], [0.4, 7.996, 23.902], [0.4, 10.438, 23.853], [0.312, 3.659, 19.707], [1.748, 5.136, 19.579], [7.885, 6.151, 15.471], [7.396, 6.274, 20.165], [0.296, 6.957, 14.878], [0.589, 0.985, 20.253], [2.508, 9.252, 18.093], [0.398, 5.188, 23.851], [2.15, 3.894, 23.477], [9.236, 0.085, 19.801], [4.128, 9.284, 19.996], [5.69, 8.635, 18.018], [7.399, 10.437, 23.853], [3.636, 4.251, 19.597], [6.19, 4.01, 15.18], [9.151, 5.148, 21.893], [3.973, 6.656, 20.281], [2.15, 10.396, 21.896], [5.65, 5.148, 21.895], [5.65, 2.423, 22.09], [0.329, 10.27, 16.736], [5.65, 3.894, 23.478], [7.399, 6.559, 22.377], [9.129, 7.489, 17.598], [5.007, 6.07, 17.902], [0.293, 6.435, 20.238], [2.15, 2.422, 22.088], [1.733, 4.141, 17.689], [3.899, 2.747, 23.903], [3.899, 1.308, 22.379], [3.889, 7.818, 18.582], [7.4, 7.996, 23.905], [2.148, 5.148, 21.894], [2.149, 9.144, 23.478], [9.353, 1.62, 18.503], [10.433, 9.012, 19.509], [0.398, 6.558, 22.376], [5.65, 9.144, 23.479], [0.398, 1.308, 22.378], [2.149, 7.674, 22.086], [3.899, 10.438, 23.854], [7.256, 1.625, 14.498], [2.342, 6.498, 18.119], [2.325, 10.425, 19.738], [2.426, 1.41, 18.2], [7.398, 1.308, 22.379], [3.899, 6.559, 22.376], [5.97, 10.093, 19.503], [7.397, 0.451, 12.175], [8.818, 4.682, 18.093], [3.429, 5.065, 17.003], [8.986, 0.737, 15.982], [10.166, 5.877, 11.89], [6.156, 3.564, 19.35], [5.629, 5.872, 14.147], [9.034, 8.798, 15.302], [7.616, 10.164, 16.958], [8.547, 4.166, 15.897], [8.456, 3.503, 19.627], [1.412, 9.096, 12.758], [8.832, 7.031, 13.671], [2.115, 8.532, 15.574], [5.525, 1.023, 18.139], [3.582, 6.02, 15.25], [2.692, 0.072, 16.102], [7.225, 8.231, 16.472], [5.261, 4.71, 12.33], [7.79, 9.068, 19.743], [7.573, 2.507, 16.904], [4.532, 0.656, 15.523], [10.276, 2.596, 16.252]]}, "structure_after_r2SCAN": {"cell_angstrom": [10.5, 10.5, 29.0], "elements": "O Si Si O O O Si O O O O Si O Si Si O Si Si O O O Si Si O O O O O O O O O Si O O O Si Si O O O Si O O O O Si O Si O Si O O O O Si O O Si Si O O Si Si O O Si O Si O O O Hf O O Hf O O Hf O O O Hf Hf Hf O O Hf O O Hf O O Hf O O O Hf O O O O O O Hf Hf O O O O O O O O O O O Hf Hf O O O O O O Hf Hf O O Hf O O Hf Hf Hf O O O O Hf O Hf Hf Hf O O Sc Ce O O Ce O O Ce Ce O Ce O O O Ce Sc O O O O O", "tags": "11011110011110101111101110110111100101000000001100000110011111001001000012212211222112212211122211111112211121121222122111212212221122222111122111111111111111111111111", "positions_angstrom": [[1.299, 2.453, 9.556], [1.716, 7.999, 9.239], [0.545, 3.571, 8.695], [0.672, 3.308, 11.99], [7.532, 3.066, 12.156], [3.997, 2.749, 16.63], [4.316, 1.182, 11.615], [4.433, 6.752, 5.108], [5.133, 9.379, 5.604], [7.165, 9.621, 9.429], [4.847, 5.512, 9.321], [10.094, 6.145, 10.29], [0.069, 4.726, 9.712], [8.955, 9.348, 6.744], [0.303, 4.63, 12.838], [5.259, 4.156, 5.164], [0.915, 0.111, 13.062], [8.814, 10.054, 12.003], [2.577, 8.918, 10.261], [5.108, 0.921, 10.228], [7.442, 5.708, 12.405], [8.358, 6.497, 7.998], [2.88, 8.93, 11.86], [3.189, 2.322, 11.39], [3.759, 10.254, 12.137], [4.256, 7.725, 7.545], [8.699, 6.493, 9.574], [7.203, 0.633, 19.932], [6.817, 6.023, 7.922], [5.334, 1.758, 12.723], [9.786, 0.1, 13.228], [8.674, 8.483, 12.171], [6.194, 0.441, 9.165], [9.848, 2.943, 7.72], [9.446, 10.3, 7.958], [9.658, 4.505, 13.962], [4.066, 5.213, 5.542], [1.591, 2.283, 11.149], [5.896, 3.523, 7.574], [5.955, 1.586, 5.648], [10.474, 4.151, 5.431], [6.244, 3.152, 6.028], [1.408, 8.662, 7.781], [2.59, 8.597, 5.541], [10.284, 9.016, 5.819], [8.441, 7.936, 7.318], [6.778, 4.431, 11.606], [9.441, -0.02, 10.558], [6.064, 0.06, 6.262], [7.864, 3.404, 5.842], [1.165, 8.214, 6.248], [2.559, 4.74, 5.094], [1.379, 4.453, 7.597], [7.542, 1.414, 9.065], [1.669, 5.253, 13.358], [1.242, 4.994, 6.046], [0.971, 6.608, 6.077], [2.496, 6.593, 9.082], [6.947, 1.724, 12.823], [8.519, 0.088, 9.25], [3.439, 7.602, 12.591], [6.923, 4.266, 9.983], [9.262, 3.897, 6.506], [3.867, 6.323, 8.335], [1.18, 0.819, 11.642], [5.434, 0.229, 7.762], [4.122, 8.143, 5.947], [0.404, 7.518, 10.032], [6.134, 4.733, 8.635], [9.126, 5.378, 7.148], [7.634, 10.082, 6.105], [3.843, 5.244, 7.141], [4.177, 2.042, 18.58], [5.422, 7.164, 21.765], [5.421, 9.887, 21.572], [2.157, 7.025, 14.114], [8.922, 7.163, 21.764], [7.174, 4.677, 23.527], [0.206, 8.26, 16.69], [6.435, 7.739, 14.481], [8.924, 9.887, 21.572], [0.171, 2.237, 23.577], [8.922, 3.384, 23.154], [8.851, 6.801, 19.207], [5.273, 4.932, 19.437], [3.671, 4.678, 23.527], [8.92, 1.913, 21.764], [5.657, 2.037, 15.714], [3.671, 7.486, 23.579], [7.171, 2.236, 23.582], [0.508, 1.997, 17.813], [3.63, 0.796, 20.018], [1.627, 0.745, 14.328], [8.923, 8.634, 23.155], [0.172, 7.486, 23.578], [0.172, 9.928, 23.529], [0.177, 3.154, 19.44], [1.524, 4.662, 19.268], [7.66, 5.939, 15.346], [7.13, 5.726, 19.843], [0.243, 7.03, 14.912], [0.334, 0.411, 19.87], [2.093, 8.714, 17.906], [0.171, 4.678, 23.527], [1.922, 3.384, 23.153], [8.948, -0.473, 19.361], [3.987, 8.874, 19.537], [5.478, 8.181, 17.556], [7.172, 9.926, 23.529], [3.409, 3.79, 19.269], [6.0, 3.881, 14.986], [8.923, 4.637, 21.569], [3.739, 6.228, 19.941], [1.922, 9.886, 21.572], [5.422, 4.638, 21.571], [5.422, 1.913, 21.766], [0.251, 10.298, 16.75], [5.422, 3.384, 23.154], [7.171, 6.049, 22.053], [8.963, 7.041, 17.281], [4.783, 5.595, 17.611], [0.085, 5.973, 19.908], [1.922, 1.912, 21.764], [1.491, 3.683, 17.358], [3.672, 2.237, 23.58], [3.671, 0.797, 22.055], [3.677, 7.356, 18.241], [7.172, 7.486, 23.581], [1.921, 4.638, 21.57], [1.922, 8.634, 23.154], [9.111, 1.315, 18.295], [10.154, 8.47, 18.897], [0.171, 6.048, 22.052], [5.423, 8.634, 23.155], [0.17, 0.798, 22.054], [1.921, 7.164, 21.762], [3.672, 9.928, 23.53], [7.36, 1.589, 14.384], [2.11, 6.058, 17.781], [2.136, 9.992, 19.468], [2.304, 1.014, 17.97], [7.171, 0.798, 22.055], [3.671, 6.049, 22.053], [5.877, 9.616, 19.051], [7.425, 0.364, 12.104], [8.628, 4.441, 17.998], [3.181, 4.67, 16.657], [8.759, 0.463, 15.997], [10.131, 5.863, 11.893], [5.92, 3.082, 19.067], [5.54, 5.851, 13.949], [8.919, 8.797, 15.409], [7.665, 9.774, 17.501], [8.369, 3.982, 15.755], [8.191, 3.011, 19.352], [1.455, 9.067, 12.744], [8.79, 7.028, 13.723], [2.128, 8.528, 15.502], [5.209, 0.557, 17.721], [3.525, 6.016, 15.134], [2.901, -0.048, 15.927], [7.232, 7.919, 16.394], [5.279, 4.6, 12.194], [7.566, 8.426, 19.598], [7.288, 2.286, 16.82], [4.653, 0.395, 15.012], [9.924, 2.338, 16.063]]}, "run_times": ["melt and quench of 2 cells with the learned potential PET-MAD, 64 runs (167 atoms): 2,553 to 7,236 s each on 4 vCPUs (AMD EPYC, Intel Xeon).", "r²SCAN relaxation, 128 runs (167 atoms): 514 to 8,829 s each on 16 vCPUs (AMD EPYC, Intel Xeon).", "HSE06 single point, 4 runs (167 atoms): 463 to 1,348 s each on 16 vCPUs (AMD EPYC, Intel Xeon)."]}